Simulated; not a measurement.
{"formula": "Cu5Au2Zn2", "space_group": "C2", "property": "electric field gradients and quadrupole couplings", "method": {"name": "r²SCAN", "program": "dft", "known_error": "These runs use's own PAW data, which differ from the ground state's."}, "notes": ["The gradients are for atoms at rest. Vzz is the tensor's principal value of largest size. A coupling is the size of eQVzz/h, for the isotope's tabulated quadrupole moment Q (Stone, IAEA, INDC(NDS)-0833, 2021). A site's number counts its element's sites in the structure's order.", "Spin–orbit coupling is left out, which can move the gradients at and beside Au. In our tests it moved some heavy elements' by next to nothing, and Bi's in Bi₂Se₃ by over half."], "caution": "Some of these results are doubtful; see the notes after them.", "structure": {"cell": {"a": 11.805, "b": 4.61, "c": 9.12, "beta": 104.52}, "sites": [["Cu", "4c", 0.061, 0.0111, 0.3803], ["Cu", "4c", 0.1099, 0.5022, 0.2778], ["Cu", "4c", 0.1656, 0.0248, 0.1665], ["Cu", "4c", 0.2239, 0.5, 0.0485], ["Cu", "4c", 0.2275, 0.672, 0.5558], ["Au", "2a", 0, 0.6769, 0], ["Au", "2b", 0, 0.5313, 0.5], ["Au", "4c", 0.1727, 0.1641, 0.6713], ["Zn", "4c", 0.0563, 0.1752, 0.8888], ["Zn", "4c", 0.1169, 0.6727, 0.7804]], "relaxed_in": "r²SCAN", "starting_structure": "a calculated one from the Alexandria database"}, "values": {"sites": {"Cu1": {"Vzz_1e21_V_per_m2": -1.24, "asymmetry": 0.9, "isotope": "63Cu", "quadrupole_coupling_size_MHz": 6.6, "highest_NQR_line_MHz": 3.71}, "Cu2": {"Vzz_1e21_V_per_m2": -0.58, "asymmetry": 0.62, "isotope": "63Cu", "quadrupole_coupling_size_MHz": 3.08, "highest_NQR_line_MHz": 1.64}, "Cu3": {"Vzz_1e21_V_per_m2": -0.74, "asymmetry": 0.87, "isotope": "63Cu", "quadrupole_coupling_size_MHz": 3.94, "highest_NQR_line_MHz": 2.21}, "Cu4": {"Vzz_1e21_V_per_m2": 0.68, "asymmetry": 0.48, "isotope": "63Cu", "quadrupole_coupling_size_MHz": 3.6, "highest_NQR_line_MHz": 1.87}, "Cu5": {"Vzz_1e21_V_per_m2": 0.51, "asymmetry": 0.84, "isotope": "63Cu", "quadrupole_coupling_size_MHz": 2.71, "highest_NQR_line_MHz": 1.51}, "Au1": {"Vzz_1e21_V_per_m2": -1.93, "asymmetry": 0.14, "Vzz_axis": "at 23° to its shortest bond (to Cu)", "isotope": "197Au", "quadrupole_coupling_size_MHz": 25.5, "highest_NQR_line_MHz": 12.8}, "Au2": {"Vzz_1e21_V_per_m2": -3.73, "asymmetry": 0.52, "Vzz_axis": "at 64° to its shortest bond (to Cu)", "isotope": "197Au", "quadrupole_coupling_size_MHz": 49.3, "highest_NQR_line_MHz": 25.7}, "Au3": {"Vzz_1e21_V_per_m2": 4.13, "asymmetry": 0.44, "Vzz_axis": "towards a neighbouring Cu", "isotope": "197Au", "quadrupole_coupling_size_MHz": 54.6, "highest_NQR_line_MHz": 28.2}, "Zn1": {"Vzz_1e21_V_per_m2": -0.79, "asymmetry": 0.27, "isotope": "67Zn", "quadrupole_coupling_size_MHz": 2.33, "highest_NQR_line_MHz": 0.69}, "Zn2": {"Vzz_1e21_V_per_m2": 1.0, "asymmetry": 0.68, "isotope": "67Zn", "quadrupole_coupling_size_MHz": 2.95, "highest_NQR_line_MHz": 0.823}}}, "ground_state": {"method": "r²SCAN", "program": "dft", "energy_above_hull_meV_per_atom": 34, "magnetic_order": "none"}, "notes_on_the_results": {"notes": ["At Au1, a coarser mesh of k-points changes the gradient by 18%.", "At Au2, a coarser mesh of k-points changes the gradient by 9%.", "At Au3, a coarser mesh of k-points changes the gradient by 6%.", "By Löwdin's projections in the DFT code, Au1's d orbitals hold 9.76 electrons, and dxy + dx²−y² − (dxz + dyz)/2 − dz² is −0.01, with z along the axis of Vzz; Au2's d orbitals hold 9.76 electrons, and dxy + dx²−y² − (dxz + dyz)/2 − dz² is 0.00, with z along the axis of Vzz; Au3's d orbitals hold 9.76 electrons, and dxy + dx²−y² − (dxz + dyz)/2 − dz² is −0.01, with z along the axis of Vzz. These counts move charge from anions to cations, so they compare only between sites with like neighbours, and to about 0.03 electron. A positive imbalance makes Vzz more positive, but uneven p orbitals, which aren't counted, often outweigh it.", "The gradient at Au1, Au2 and Au3 is less sure than the known error says. Those of linear gold(I) were 11 to 38% too small, and those of square-planar gold(III) up to 1.9 mm/s off, most of all where the measured one is near zero.", "At Cu1, Cu2, Cu3, Cu4, Cu5, Zn1 and Zn2, a coarser mesh of k-points may change the gradient by up to a quarter, or by 0.04 × 10²¹ V/m² where it is small.", "Where the asymmetry is near 1, Vzz's sign and axis say little."]}, "run_times": {"this_property": ["r²SCAN single point with electric field gradients (18 atoms, 810 k-points): 2.5 min on 16 vCPUs (Intel Xeon).", "r²SCAN single point with electric field gradients on a coarser k-mesh as a check (18 atoms, 450 k-points): 1.7 min on 16 vCPUs (Intel Xeon).", "r²SCAN single point (18 atoms, 450 k-points): 3.0 min on 16 vCPUs (Intel Xeon).", "Together these used 1.9 vCPU-hours."]}}